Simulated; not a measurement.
{"formula": "C5H12N2O3", "space_group": "P2/c", "property": "Bader charges", "method": {"name": "r²SCAN+rVV10, with Bader's analysis of the density", "program": "our DFT code", "known_error": "In our tests on over 100 crystals, our DFT code's and VASP's mean charges of an element differed by 0.01 e in the median, and by about 0.3 e at most, in perchlorates, where our DFT code's match a calculation with all the electrons."}, "notes": ["Sites are numbered by element in the order of the structure's list, and are given only where an element's atoms differ by 0.05 e or more.", "A Bader charge is not an oxidation state: in a salt it's usually smaller, and in an alloy it also counts how the atoms share the space.", "Our own script averages the atoms' charges, and gives any maximum of the density on a bond between two like atoms of a non-metal or metalloid to those atoms.", "The remaining notes are on the crystal's structure and ground state.", "In a crystal of molecules, the gap in r²SCAN+rVV10 was typically 35 to 45% narrower than by G₀W₀ in our tests."], "structure": {"cell": {"a": 6.727, "b": 4.474, "c": 11.807, "beta": 96.16}, "sites": [["C", "2e", 0, 0.1329, 0.25], ["C", "4g", 0.2916, 0.4948, 0.9762], ["C", "4g", 0.4315, 0.44, 0.8865], ["H", "4g", 0.1281, 0.2501, 0.6947], ["H", "4g", 0.1552, 0.3634, 0.9585], ["H", "4g", 0.2308, 0.0956, 0.1547], ["H", "4g", 0.2516, 0.2669, 0.4782], ["H", "4g", 0.3659, 0.4758, 0.3044], ["H", "4g", 0.461, 0.1992, 0.8797], ["O", "2e", 0, 0.4123, 0.25], ["O", "4g", 0.3834, 0.4058, 0.0858], ["N", "4g", 0.1273, 0.0233, 0.6916]], "relaxed_in": "r²SCAN+rVV10", "starting_structure": "a measured one from the Crystallography Open Database"}, "values": {"mean_charges_e": {"C": 0.79, "H": 0.19, "O": -1.19, "N": -1.34}, "charges_of_unlike_sites_e": {"C1": 2.02, "C2": 0.48, "C3": 0.48, "H1": 0.5, "H2": 0.06, "H3": 0.48, "H4": 0.02, "H5": 0.07, "H6": 0.02, "O1": -1.3, "O2": -1.13}, "mean_basin_volumes_Å3": {"C": 6.7, "H": 5.4, "O": 14.1, "N": 17.6}}, "ground_state": {"method": "r²SCAN+rVV10", "program": "our DFT code", "energy_above_hull_meV_per_atom": 152, "magnetic_order": "none"}, "notes_on_the_results": {"notes": ["The remaining notes are on the crystal's structure and ground state.", "Its volume ends 6% smaller than in the measured structure from which it began. The calculation leaves out thermal and zero-point expansion."]}, "run_times": {"this_property": ["Our DFT code, r²SCAN+rVV10 single point with Bader charges (44 atoms, 126 k-points): 19 s on 16 vCPUs (AMD EPYC)."]}}